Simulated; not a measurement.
{"film": "W", "face": "W(110)", "precursor": "WBr5", "co_reactants": ["CH3CH2OH"], "about": "A calculated cycle of thermal atomic layer deposition (ALD), in growth on one face of the film itself, so it says nothing of nucleation on another material. Its values are calculated, and use a measurement only where they say so. The precursor and the process may never have been tried, and volatility wasn't calculated. * marks an adsorbed species, (g) a gas and (s) a solid. Formulas show which atoms are joined, and no multiple bonds.", "caveat": "In rev-vdW-DF2's tests of this slab with Cl, CO and an adatom, a finer k-mesh than the energies' moved an energy of adsorption by up to 0.04 eV (2.1%), a wider cell (where the site was the same) by 0.010 eV (0.5%), and more held layers by 0.02 eV (0.8%), where the percentages are of those energies' mean size.", "series": ["Thermal ALD on W(110) with CH3CH2OH, in which the metal's precursor changes", "Thermal ALD on W(110) from WBr5, in which the co-reactant changes", "Thermal ALD from WBr5 and CH3CH2OH, in which the film or its face changes"], "conditions": "WBr5 at 10 Pa for 2 s, then CH3CH2OH at 100 Pa for 10 s, each followed by 5 s in vacuum.", "method": {"slab": "The slab was cut from the crystal at rev-vdW-DF2's lattice (a = 3.172 Å), and is 6.7 Å thick, with its lowest 50% of atoms held.", "dft": "Plane-wave PAW DFT in our DFT code. Each adsorbed fragment and each step was calculated alone on a slab about 11 to 14 Å wide. Learned potentials proposed poses and paths, and rev-vdW-DF2 gave the structures and the adsorbates' harmonic vibrations. r²SCAN+rVV10, optB88-vdW and RPBE are single points on those. optB88-vdW is close kin to rev-vdW-DF2, so their agreement shows little. RPBE has no dispersion, and can leave a molecule unbound on those structures, which acts as a false barrier to its landing, so its kinetics means little for bulky precursors.", "network": "The steps were listed by rule: the loss of each ligand, the scissions of small fragments, chosen transfers of H and of ligands, and the ways to volatile products. A step outside that list may be faster. A metal complex or silane that any of our cycles doses is taken only in the pose in which it lands, even where a step makes it on the face. Some have a form that is lower by 0.2 to about 2 eV, so such a step can be far too slow. A larger ligand breaks down only by the one or two routes that a rough search with the learned potential PET-MAD found easiest, and takes H in one order. That choice matters: for one Ru precursor, adding other cycles' carbon fragments cut the growth 7 to 600 times, and the precursor's own deposition thousands of times.", "rates": "Harmonic transition-state theory, on the adsorbates' own modes less a saddle's lowest, with those under 50 cm⁻¹ raised to that, and ideal gases with their full entropy. There's no tunnelling, and equivalent paths count once. Diffusion and a molecule's landing in its adsorbed state are assumed to have no barrier. An atom joins or leaves a solid, with no barrier, as a bare adatom. On a flat face a lone one usually lies well above the solid, so the last ligand may leave more easily at a real step or island. A metal atom can also do so with one of the face's O, as at a kink, and in a further run with one halogen. Either can give etching, which may or may not be real. Where DFT's layers of a compound film's own elements, or of Al or Zn, gather into islands, atoms also pass straight between those and the solids, which can speed etching as well as growth, though a step's values are a lone adatom's. Other atoms first have to leave theirs.", "simulation": "Our own mean-field rate equations, with 15 sites a nm² and nothing fitted to measurements, ran from the clean face for up to 100 cycles. Residues can go on building up for thousands, so even a growth that isn't marked as still changing may later fall, or stop. By-products never return, one with a metal, Si or B but no C or H leaves no faster than its vapour pressure in that functional allows (where it isn't also a reactant, and the calculated solids and 100 Pa of O2 can make it up; RPBE's is often many powers of ten above the others', and can give false etching), and the face keeps its structure. In a cycle, residues stay on top and block the face, and a solid that their chemical potentials favour is only noted. The precursor was also run by itself, on the steps that all its cycles on this face share, and once more with its metal's carbides, nitrides, oxides and phosphides free to grow and one atomic layer of the film within reach. Any carbon of its own can also become graphite, with no barrier, in a third such run, and in no other. In those three its own O, and its N except on a nitride, are crowded as its other fragments are. No other solid has a surface of its own, so the model can miss the growth of an oxide that ends a real window. The cycles ended sooner only where they repeated exactly, or were very slow to integrate. Any others are marked as still changing if their deposit varied by over 5% plus 0.005 atoms a nm² in the last 30, unless they swing. A swing's mean can depend on the time steps. Bare foreign adatoms that are under 1e-20 a site name no solid, unless the face also holds islands of them, or bare carbon chains. A gas whose solids weren't calculated is assumed to have another halide's vapour pressure: WBr3 takes WCl3's, WBr4 takes WCl4's, WOBr4 takes WOCl4's, WOBr3 takes WOCl3's, WOBr2 takes WOCl2's, WO2Br2 takes WO2Cl2's, WOBr takes WOCl's and WO2Br takes WO2Cl's. In rev-vdW-DF2 at 300 °C, 37 pairs of one metal's like chlorides, bromides and iodides, of which at least one was under 100 Pa, differed by a mean 0.8 powers of ten (6% of the free energy of vaporisation), and Mo's and Rh's fluorides by up to 4.", "crowding": "A fragment's binding weakens as in DFT's layers of it, or of one with the same two or more atoms other than H, and steeply beyond the densest, which a small cell can make too sharp for a large ligand. Any other, and NH3, is raised by the layer's spreading pressure times its van der Waals footprint, and if it's volatile by at most its binding. Any attraction in DFT's layers is left out, unless single atoms gather into islands. A gas with a calculated vapour pressure counts as volatile above 1e-4 Pa, a sharp switch that can itself start or stop the growth. Only this cycle's own layers lend their curves, so another cycle on this face may crowd the same fragment differently. A molecule that may lie on top of the layer takes almost no room, so one that evaporates slowly can pile up past a layer. A metal complex's saddle is raised as its reactants are, and any other by the mean of its two sides. There are no hydrogen bonds between unlike species, so NH3 and H2O are hindered too much. In 5678 of our rev-vdW-DF2 calculations of a fragment or a saddle in a layer of another, made after this rule was chosen, the mean rise was 0.52 eV, and 0.80 eV by this rule, whose mean error was 0.50 eV (77% of the rises' mean size). 40% of those layers were of O, CO, Cl or F, and 75% on pure metals. A full layer can jam, since a step's products need their whole size in it, which can give a false lack of growth. Growth can be very sensitive to those sizes: making one residue 7% smaller cut one cycle's a hundredfold, and giving fragments that differ only in H their own sizes, in place of one, moved some onsets by over 200 K, in several functionals alike. The model also assumes that H crowds only H, that bare metal atoms crowd only each other, that a co-reactant's own O, N, halogen, Si, B, Al or Zn species crowd only each other (but for O beside a halide or oxide precursor), and that all the rest crowd each other. In DFT's layers those groups do crowd each other. The assumption stands in for a real layer's defects and for reactions on top of it, so the groups' amounts can add up to more than a real face holds. One further run has a single group. Where a layer was calculated in two cells, and its lone fragment binds more strongly in the wider one than in the narrower, that gain is left out, as is any smaller repulsion."}, "checks_against_measurements": ["This model missed our pass mark against published processes (70% of each outcome right, and temperatures within 50 K, better than guessing their median and 75% in order). So did an earlier version, whose cases guided its changes. It ran at its own doses, on flat faces, and is fitted to no case, but wasn't built blind to any. Growth counted, self-limited or not, at any temperature that the paper tried, unless one foreign solid stayed favoured. The figures are rev-vdW-DF2's. Its new cases are too few for a pass. Of 6 processes that grew the metal, it grew it in 3, but all of those are just old cases with one more dose. In 6 that grew an oxide or a nitride, it grew no metal, but nothing else either. For 7 precursors, its temperatures of decomposition were a mean 219 K from the published ones (42% of the absolute temperature; +162 K with its sign), or 120 K (23%; +40 K) if their carbon can become graphite, against 85 K for guessing their median. Many of the published ones are only upper bounds, and one is disputed. On the old cases, which are no test of the changes, it grew the metal in 19 of the 24 that did (RPBE in 4, and rev-vdW-DF2 in 2 if every adsorbate crowds every other), and wrongly in 3 of the 11 that didn't. It was off by 78 K (16%; +58 K) in 18 lowest reported temperatures of growth, against 47 K for guessing, and by 267 K (50%; +255 K) in 8 of decomposition, or 126 K (24%; +37 K) with graphite, against 86 K. Temperatures outside 50 to 650 °C count as those ends, and without graphite 9 of the 15 precursors didn't decompose below 650 °C. Most of the processes that grew the metal burn the ligands of Ru, Rh or Ir, and none confirms the model's growth from a chloride, or of a silicide or an aluminide.", "The model also missed our pass mark on published processes for Co, Cu, Ni, Pt, W and four nitrides, with no silicide or aluminide among them. They were listed beforehand, but the model was then changed after runs on closely related cycles, and a few weren't calculated. In rev-vdW-DF2 it grew the metal in 13 of 15 that did (7 if every adsorbate crowds every other, and 4 in RPBE), though two of those were only a Cu precursor's own decomposition. The count stayed at 13 until more of nitrogen's steps were added, which made it 14, but that came after these results had been seen, so the gain is no test. It grew the metal in just 2 of 12 more that had been set aside as poorer tests. It grew a conducting nitride in 2 of 10 that did, and only from 450 °C. Of 28 that gave an oxide, another nitride or nothing, it wrongly grew the conductor in 11 (4 with that crowding), and nothing in 14. With O₂ or O₃ as the only co-reactant, all 12 processes of Co, Cu, Ni and W really gave oxides, but it gave the metal in 7. It was off by a mean 122 K (23% of the absolute temperature; +89 K with its sign) in 11 lowest reported temperatures of growth, most of all on the nitrides, against 79 K for guessing their median. In 11 temperatures of decomposition, many only bounds and none on Cu or Ni, it was off by 264 K (51%; +264 K), or 135 K (26%; +84 K) with graphite, against 66 K. Those figures count as 650 °C the 2 that didn't grow below that, and the 7 that didn't decompose (1 with graphite).", "Against the tabulated enthalpies of 26 whole reactions of 12 precursors (halides, carbonyls and RuO₄), for each molecule of precursor, the mean absolute error was 1.57 eV (47% of the mean size) in rev-vdW-DF2, 1.59 (47%) in r²SCAN+rVV10, 1.94 (57%) in optB88-vdW and 1.76 (52%) in RPBE. Every one was too far uphill in every method, so the methods' spread doesn't show this error. VASP repeated three of them in all but RPBE, and was a further 0.05 to 0.36 eV uphill (2% to 13% of the error). In rev-vdW-DF2, 93 differences between them of over 0.3 eV (5.1 on average) were 15% off, and 95% had the right sign. So rev-vdW-DF2 missed our pass mark (0.5 eV and 15%). For 3 that burn two precursors' ligands, the mean absolute error was 5.53 eV (8.9% of the mean size) in rev-vdW-DF2, 4.46 (7.1%) in r²SCAN+rVV10, 5.67 (9.1%) in optB88-vdW and 4.88 (7.8%) in RPBE. So rev-vdW-DF2 missed our pass mark (the same).", "Against 15 barriers of small molecules on Ru, Rh, Ir and NiAl, derived from measurements (three are those of functionals that match molecular beams, one of them RPBE), the mean absolute error was 0.41 eV (46% of the mean size) in rev-vdW-DF2, 0.50 (55%) in r²SCAN+rVV10, 0.35 (39%) in optB88-vdW and 0.16 (18%) in RPBE. On average rev-vdW-DF2 put the 7 from the gas 0.56 eV (77%) too low, the 5 splittings on the surface 0.29 eV (31%) too low and the 3 recombinations 0.28 eV (22%) too high. In rev-vdW-DF2, 29 differences between them of over 0.2 eV (0.87 on average) were 58% off, and 86% had the right sign. So rev-vdW-DF2 missed our pass mark (0.2 eV and 25%, with differences under 50% off and 85% right in sign). RPBE met it. Trends between faces are barely tested. No measured case had a halogen, a precursor or a large ligand, or was on Mo or a silicide.", "Against 9 binding energies of H, O and small molecules on Ru, Rh and Ir, derived from measurements, the mean absolute error was 0.33 eV (29% of the mean size) in rev-vdW-DF2, 0.49 (43%) in r²SCAN+rVV10, 0.33 (29%) in optB88-vdW and 0.29 (25%) in RPBE. In rev-vdW-DF2, all of them were too strong. RPBE's error is mostly that of NH₃ and two alkanes, which it binds too weakly or not at all. In rev-vdW-DF2, 7 differences between them of over 0.2 eV (0.61 on average) were 25% off, and 100% had the right sign. So rev-vdW-DF2 missed our pass mark (0.2 eV and 25%, with differences under 50% off and 85% right in sign). Trends between faces are barely tested. No measured case had a halogen, a precursor or a large ligand, or was on Mo or a compound."], "this_network": {"fragments": 57, "steps": {"with a saddle": 81, "with no saddle on their lowest proposed path": 4, "with an estimated top": 3, "dropped, since a fragment of theirs falls apart by itself": 3}, "layers": 11}, "how_steps_are_given": "Each functional's list is the reaction energy and the barrier (electronic, in eV), and log10 of the rate constant per second at 200, 300 and 400 °C. All are for the bare face, and count from reactants that lie apart, so crowding changes them. A rate is the constant times each reactant's coverage, and a landing's is for one site at its dose's pressure. The bonds and the prefactor are rev-vdW-DF2's, and the prefactor goes with the electronic barrier at 300 °C. The lists of fastest steps rank only scissions, chosen transfers and desorption, and not additions or most other reverse steps, which may be faster.", "cycle": {"simulation": "rev-vdW-DF2's at 400 °C", "outcome": "no growth of W, with solid C favoured", "route": "A closed route for one unit of film, which doesn't run at any useful rate. It's pieced together from the commonest steps in any of that simulation's cycles, with a preference for taking up a co-reactant and for ordinary by-products.", "net": {"reaction": "WBr5(g) + 5/2 CH3CH2OH(g) → W(s) + 5/2 CH3CHO(g) + 5 HBr(g)", "electronic energy, and free energy at 200, 300 and 400 °C with each gas at 1 bar, in eV": {"rev-vdW-DF2": [3.12, -0.27, -0.83, -1.38], "r²SCAN+rVV10": [3.56, 0.18, -0.38, -0.93], "optB88-vdW": [3.4, 0.01, -0.54, -1.1], "RPBE": [2.69, -0.7, -1.25, -1.81]}, "agreement": "The functionals agree on the sign at 300 °C, where they differ by up to 0.87 eV, or 116% of its mean size.", "by_other_methods": {"about": "Enthalpy at 298 K, partly from measurement. The gases and the solid's free atoms are in each method, in Gaussians, with rev-vdW-DF2's vibrations. The atoms condense by their elements' measured enthalpies of sublimation (CRC Handbook, 2000), and a compound forms from its elements in rev-vdW-DF2. It has no spin–orbit coupling, whose lowering of a heavy atom would put deposition further downhill. No rate or simulation uses it. Against the tabulated enthalpies of 12 reductions of gaseous halides and oxides by H₂, the mean absolute error was 0.46 eV (20% of the mean size) in ωB97M-V, 0.55 (23%) in ωB97M(2) and 0.35 (15%) in CCSD(T). So ωB97M-V missed our pass mark (0.5 eV and 15%). On the 26 reactions by which the slabs' methods were checked, the mean absolute error was 0.72 eV (21% of the mean size) in ωB97M-V, 0.85 (25%) in ωB97M(2) and 0.32 (9.4%) in CCSD(T). On the 3 that burn ligands, the mean absolute error was 1.68 eV (2.7% of the mean size) in ωB97M-V, 1.68 (2.7%) in ωB97M(2) and 0.32 (2.1%) in CCSD(T) (on the 1 that gave a value). No scored case had Rh or Ir.", "enthalpy_at_25_°C_eV": {"CCSD(T)": 2.05, "ωB97M-V": 1.68, "ωB97M(2)": 2.52}}}, "doses": [{"dose": "WBr5", "sum": "WBr5(g) → W(s) + 5 Br*", "steps": [{"step": "WBr5(g) → WBr5*", "rev-vdW-DF2": [-6.15, 0.0, 3.5, 3.5, 3.4], "r²SCAN+rVV10": [-6.75, 0.0, 3.5, 3.5, 3.4], "optB88-vdW": [-5.93, 0.0, 3.5, 3.5, 3.4], "RPBE": [-3.9, 0.0, 3.5, 3.5, 3.4]}, {"step": "WBr5* → WBr2* + 3 Br*, with no saddle by assumption", "note": "Many starts of WBr5* fell apart as they relaxed on the learned potential PET-MAD, so the simulation lets it split and rejoin with no saddle, beside any path that has one. DFT didn't test that.", "reaction_energy_eV": {"rev-vdW-DF2": -2.55, "r²SCAN+rVV10": -2.72, "optB88-vdW": -2.51, "RPBE": -2.64}}, {"step": "WBr2* → WBr* + Br*", "rev-vdW-DF2": [0.02, 0.46, 7.9, 8.7, 9.3], "r²SCAN+rVV10": [-0.11, 0.44, 8.1, 8.9, 9.5], "optB88-vdW": [0.03, 0.49, 7.5, 8.4, 9.1], "RPBE": [-0.17, 0.55, 7.0, 8.0, 8.7], "bonds_at_the_saddle": "W–Br 2.93 Å", "log10_prefactor": 12.8}, {"step": "WBr* → W* + Br*", "rev-vdW-DF2": [-0.19, 0.23, 10.0, 10.4, 10.7], "r²SCAN+rVV10": [-0.2, 0.29, 9.4, 9.9, 10.3], "optB88-vdW": [-0.12, 0.26, 9.7, 10.2, 10.5], "RPBE": [0.14, 0.54, 6.8, 7.7, 8.4], "bonds_at_the_saddle": "W–Br 2.94 Å", "log10_prefactor": 12.5}, {"step": "W* → W(s)", "reaction_energy_eV": {"rev-vdW-DF2": -1.3, "r²SCAN+rVV10": -1.36, "optB88-vdW": -1.22, "RPBE": -1.2}}]}, {"dose": "CH3CH2OH", "sum": "5/2 CH3CH2OH(g) + 5 Br* → 5/2 CH3CHO(g) + 5 HBr(g)", "steps": [{"step": "CH3CH2OH(g) → CH3CH2OH*", "times": "5/2", "rev-vdW-DF2": [-0.97, 0.0, 5.1, 5.0, 5.0], "r²SCAN+rVV10": [-1.13, 0.0, 5.1, 5.0, 5.0], "optB88-vdW": [-1.01, 0.0, 5.1, 5.0, 5.0], "RPBE": [-0.27, 0.0, 4.0, 3.7, 3.5]}, {"step": "CH3CH2OH* → CH3CH2O* + H*", "times": "5/2", "rev-vdW-DF2": [-1.52, 0.31, 10.9, 11.2, 11.4], "r²SCAN+rVV10": [-1.72, 0.31, 11.0, 11.3, 11.5], "optB88-vdW": [-1.5, 0.36, 10.4, 10.8, 11.1], "RPBE": [-1.25, 0.45, 9.4, 10.0, 10.4], "bonds_at_the_saddle": "O–H 1.20 Å", "log10_prefactor": 13.9}, {"step": "CH3CH2O* → CH3CHO* + H*", "times": "5/2", "rev-vdW-DF2": [-0.3, 0.82, 5.7, 7.0, 7.9], "r²SCAN+rVV10": [-0.48, 0.8, 5.9, 7.1, 8.0], "optB88-vdW": [-0.16, 0.92, 4.6, 6.1, 7.1], "RPBE": [-0.2, 0.93, 4.6, 6.0, 7.0], "bonds_at_the_saddle": "C–H 1.55 Å", "log10_prefactor": 14.2}, {"step": "CH3CHO* → CH3CHO(g)", "times": "5/2", "rev-vdW-DF2": [2.22, 2.22, -5.3, -1.3, 1.5], "r²SCAN+rVV10": [2.58, 2.58, -9.2, -4.5, -1.2], "optB88-vdW": [2.15, 2.15, -4.6, -0.7, 2.0], "RPBE": [1.23, 1.23, 5.2, 7.4, 8.9], "log10_prefactor": 18.2}, {"step": "Br* + H* → HBr*", "times": "5", "rev-vdW-DF2": [2.5, 2.52, -13.0, -8.4, -5.1], "r²SCAN+rVV10": [2.79, 2.8, -16.0, -10.8, -7.1], "optB88-vdW": [2.44, 2.51, -12.9, -8.2, -5.0], "RPBE": [2.34, 2.49, -12.7, -8.1, -4.8], "bonds_at_the_saddle": "Br–H 1.53 Å", "log10_prefactor": 13.8}, {"step": "HBr* → HBr(g)", "times": "5", "rev-vdW-DF2": [0.45, 0.45, 10.1, 10.8, 11.3], "r²SCAN+rVV10": [0.53, 0.53, 9.3, 10.1, 10.7], "optB88-vdW": [0.45, 0.45, 10.0, 10.7, 11.2], "RPBE": [0.0, 0.0, 13.0, 13.1, 13.1], "log10_prefactor": 14.7}]}]}, "competing_reactions": {"fastest_steps_of_each_reactant_and_ligand": {"WBr5*": [{"step": "WBr5* → WBr2* + 3 Br*, with no saddle by assumption", "values": "as above"}, {"step": "WBr5* → WBr4* + Br*", "note": "In DFT further bonds parted beyond its top.", "rev-vdW-DF2": [-1.13, 0.02, 12.1, 12.1, 12.1], "r²SCAN+rVV10": [-1.24, 0.02, 12.1, 12.1, 12.1], "optB88-vdW": [-1.11, 0.03, 12.0, 12.0, 12.1], "RPBE": [-1.01, 0.05, 11.8, 11.9, 12.0], "bonds_at_the_saddle": "W–Br 2.79 Å", "log10_prefactor": 12.3}, {"step": "WBr5* → WBr5(g)", "rev-vdW-DF2": [6.15, 6.15, -46.5, -35.2, -27.4], "r²SCAN+rVV10": [6.75, 6.75, -52.9, -40.5, -31.9], "optB88-vdW": [5.93, 5.93, -44.2, -33.3, -25.8], "RPBE": [3.9, 3.9, -22.5, -15.5, -10.6], "log10_prefactor": 18.8}], "CH3CH2OH*": [{"step": "CH3CH2OH* → CH3CH2O* + H*", "values": "as above"}, {"step": "CH3CH2OH* → CH3CH2OH(g)", "rev-vdW-DF2": [0.97, 0.97, 6.6, 8.3, 9.4], "r²SCAN+rVV10": [1.13, 1.13, 4.9, 6.8, 8.1], "optB88-vdW": [1.01, 1.01, 6.2, 7.9, 9.1], "RPBE": [0.27, 0.27, 13.0, 13.1, 13.1], "log10_prefactor": 16.8}, {"step": "CH3CH2OH* → CH3CHOH* + H*", "rev-vdW-DF2": [-0.52, 0.66, 6.6, 7.6, 8.3], "r²SCAN+rVV10": [-0.7, 0.66, 6.7, 7.6, 8.3], "optB88-vdW": [-0.41, 0.76, 5.6, 6.7, 7.5], "RPBE": [-0.24, 0.86, 4.5, 5.9, 6.8], "bonds_at_the_saddle": "C–H 1.49 Å", "log10_prefactor": 13.4}]}, "the_precursor_alone": {"about": "One dose and purge of the precursor on the clean face at 400 °C, in rev-vdW-DF2's simulation.", "gases_given_off_less_taken_up_per_nm2": {"WBr5(g)": -1800, "WBr4(g)": 1800, "Br2(g)": 890, "Br(g)": 0.23}, "left_on_each_nm2": {"Br*": 8.7}, "doubt": "For its gases to leave at 400 °C, the model's crowding has to weaken their binding: WBr4's by at least 3.2 eV, Br2's by at least 3.0 eV and Br's by at least 1.8 eV. On a real face they may stay, or react in another way.", "one_of_its_routes": "WBr5(g) → WBr4(g) + 1/2 Br2(g)", "steps": [{"step": "WBr5(g) → WBr5*", "values": "as above"}, {"step": "WBr5* → WBr4* + Br*", "values": "as above"}, {"step": "WBr4* → WBr4(g)", "rev-vdW-DF2": [5.88, 5.88, -43.3, -32.6, -25.1], "r²SCAN+rVV10": [6.17, 6.17, -46.4, -35.1, -27.2], "optB88-vdW": [5.68, 5.68, -41.2, -30.8, -23.6], "RPBE": [3.65, 3.65, -19.6, -13.0, -8.4], "log10_prefactor": 19.1}, {"step": "2 Br* → Br2(g)", "times": "1/2", "note": "No minimum was found for Br2*, whose pieces stand for it.", "rev-vdW-DF2": [5.32, 5.32, -40.1, -30.3, -23.5], "r²SCAN+rVV10": [5.9, 5.9, -46.3, -35.5, -27.9], "optB88-vdW": [5.25, 5.25, -39.3, -29.7, -23.0], "RPBE": [4.37, 4.37, -29.9, -22.0, -16.4], "log10_prefactor": 16.4}]}, "by_thermodynamics": {"about": "Each reactant's most favourable overall reaction by itself or with the film, whatever its rate, among the calculated solids and this network's gases, by rev-vdW-DF2's free energy at 300 °C.", "WBr5": "none", "CH3CH2OH": {"reaction": "2.362 W(s) + CH3CH2OH(g) → 0.02128 W17O47(s) + 2 WC(s) + 3 H2(g)", "electronic energy, and free energy at 200, 300 and 400 °C with each gas at 1 bar, in eV": {"rev-vdW-DF2": [-1.23, -2.7, -2.87, -3.05], "r²SCAN+rVV10": [-1.01, -2.49, -2.66, -2.83], "optB88-vdW": [-1.32, -2.79, -2.96, -3.14], "RPBE": [-0.2, -1.67, -1.84, -2.02]}, "agreement": "The functionals agree on the sign at 300 °C, where they differ by up to 1.12 eV, or 43% of its mean size."}}, "decomposition_in_the_gas": {"method": "Single points in Gaussian bases in our DFT code, on PBE0-D3(BJ) structures, for the single steps that a search with the learned potential OrbMol-v2 found likeliest. Saddles have transition-state theory's rates, and bonds that break without one a ceiling, from rejoining at every collision. The rates are for 10 Pa of the vapour in 100 Pa of N2, and are forward ones alone, so less is lost where the products rejoin. Surfaces, chains and routes of several steps aren't counted, and can be far faster. Against 5 measured rates of silanes' and aluminium alkyls' eliminations at high pressure, the rates were off by a mean factor of 18.1 in ωB97M-V, 19.8 in PBE0-D3(BJ) and 86.0 in r²SCAN-D4. As free-energy barriers, in ωB97M-V, 8 differences between them of over 0.2 eV (0.68 on average) were 29% off, and 100% had the right sign. So ωB97M-V missed our pass mark (tenfold, with differences under 50% off and 85% right in sign). No transition metal's rate was checked, nor the slowing at low pressure. These rates aren't in the simulation.", "WBr5": {"fastest_at_400_°C": "WBr5 → WBr4 + Br", "log10 of a ceiling on the calculated channels' forward rate per second at 200, 300 and 400 °C": {"ωB97M-V": [-2.6, 0.2, 1.9], "PBE0-D3(BJ)": [-5.3, -1.8, 0.4], "r²SCAN-D4": [-6.3, -2.6, -0.2], "ωB97M(2)": [-5.9, -2.2, 0.1], "CCSD(T)": [-4.8, -1.4, 0.7]}}, "CH3CH2OH": {"fastest_at_400_°C": "CH3CH2OH → C2H4 + H2O", "log10 of the calculated channels' forward rate per second at 200, 300 and 400 °C": {"ωB97M-V": [-16.4, -11.2, -7.5], "PBE0-D3(BJ)": [-16.1, -10.9, -7.2], "r²SCAN-D4": [-14.7, -9.7, -6.2], "ωB97M(2)": [-16.9, -11.6, -7.8], "CCSD(T)": [-17.1, -11.8, -7.9]}}}}, "simulated_growth": {"about": "Simulated every 25 °C. Growth is the metal's atoms a nm² in the last cycle, and counts from 0.15. It's unlimited, as in chemical vapour deposition, if it's over 30 or if a dose of the precursor by itself still deposits over a quarter as much after 200 to 1,900 s of it, on the shared steps, which lack any traps or routes that this cycle's add. That deposit may then still be changing, by tenfold or more. What one reactant deposits otherwise is named at about that share, and etching is a net loss of the metal. Such rates assume an endless supply of gas. Self-limited growth needn't be saturated, since the cycle may clear the residues that stop a reactant by itself. A window is where growth is self-limited, the metal's share of the deposit is within 9 at.% of the film's, the precursor doesn't go on depositing with its residues, and no foreign solid is named. One is named only if it's favoured at the end of every dose (in unlimited growth, of the precursor's), among the elements and the incomplete set of compounds, nearly all binary, that were calculated. The face also has to hold over one atom a nm² of each of its foreign elements, even if only in whole ligands, so a solid may be favoured within a window too. Of several, the one that gains most for each of its atoms is named, though another may be more stable. All four functionals put every checked deposition from a halide, a carbonyl or RuO4 too far uphill, by about half of its enthalpy's mean size, so a lack of growth, or etching, may be false even where they agree.", "doubt": "WBr4 (which is assumed to be as volatile as WCl4) leaves as fast as its vapour pressure in the model allows at 150 °C in rev-vdW-DF2; 200 °C in optB88-vdW. That rate is an upper bound, and the pressure can be several powers of ten off, so any etching, onset or end of growth there is unsure. Up to 400 °C the film is etched as WBr4 (which is assumed to be as volatile as WCl4) in only some functionals (375 to 400 °C in RPBE), so that may be their error.", "rev-vdW-DF2": {"outcomes": {"50 to 300 °C": "no growth of W", "325 to 375 °C": "no growth of W, with solid WC favoured", "400 to 650 °C": "no growth of W, with solid C favoured"}, "°C": [100, 150, 200, 250, 300, 350, 400], "W in a cycle": [0, 0, 0, 0, 0, 0, 0], "W from the precursor alone": [0, 0, 0, 0, 0, 0, 0], "at_400_°C_where_the_cycles_give_no_growth": {"left_on_each_nm2": {"C2*": 5.8, "O*": 2.2, "Br*": 0.17}}}, "r²SCAN+rVV10": {"outcomes": {"50 to 325 °C": "no growth of W", "350 to 375 °C": "no growth of W, with solid WC favoured", "400 to 650 °C": "no growth of W, with solid C favoured"}, "°C": [100, 150, 200, 250, 300, 350, 400], "W in a cycle": [0, 0, 0, 0, 0, 0, 0], "W from the precursor alone": [0, 0, 0, 0, 0, 0, 0], "at_400_°C_where_the_cycles_give_no_growth": {"left_on_each_nm2": {"C2*": 3.7, "O*": 3.7, "Br*": 1.8}}}, "optB88-vdW": {"outcomes": {"50 to 300 °C": "no growth of W", "325 to 650 °C": "no growth of W, with solid C favoured"}, "°C": [100, 150, 200, 250, 300, 350, 400], "W in a cycle": [0, 0, 0, 0, 0, -0.013, -0.014], "W from the precursor alone": [0, 0, 0, 0, 0, 0, -0.069], "still_changing_in_the_last_cycle": "375 to 425 °C", "at_400_°C_where_the_cycles_give_no_growth": {"left_on_each_nm2": {"C2*": 5.3, "Br*": 1.8, "O*": 0.48}}}, "RPBE": {"outcomes": {"50 to 350 °C": "no growth of W", "375 °C": "etching", "400 to 550 °C": "etching, with solid WC favoured", "575 °C": "self-limited growth, with solid WC favoured", "600 °C": "self-limited growth, with solid C favoured", "625 to 650 °C": "no growth of W, with solid C favoured"}, "°C": [100, 150, 200, 250, 300, 350, 400], "W in a cycle": [0, 0, 0, -0.006, -0.02, -0.1, -1.3], "W from the precursor alone": [0, 0, 0, 0, -0.015, -0.1, -1.5], "still_changing_in_the_last_cycle": "425 to 650 °C", "at_350_°C_where_the_cycles_give_no_growth": {"left_on_each_nm2": {"Br*": 6.6, "C2*": 0.13}}}, "rev-vdW-DF2, if every adsorbate crowds every other": {"50 to 425 °C": "no growth of W", "450 °C": "unlimited growth", "475 °C": "unlimited growth, with solid C favoured", "500 to 650 °C": "no growth of W, with solid WC favoured"}, "rev-vdW-DF2, if a metal atom can join or leave the film with one halogen, as at a kink": {"50 to 300 °C": "no growth of W", "325 to 375 °C": "no growth of W, with solid WC favoured", "400 to 650 °C": "no growth of W, with solid C favoured"}}, "one_simulated_cycle": {"about": "Cycle 100 of rev-vdW-DF2's simulation at 400 °C, on each nm². Only the largest amounts are given.", "doses": [{"dose": "WBr5", "gases_given_off_less_taken_up": {"WBr4(g)": 420, "WBr5(g)": -420, "Br2(g)": 210, "Br(g)": 0.11, "CO(g)": 0.008}, "left_after_its_purge": {"C2*": 5.8, "O*": 2.2, "Br*": 0.19}}, {"dose": "CH3CH2OH", "gases_given_off_less_taken_up": {"H2(g)": 0.12, "CH3CH2OH(g)": -0.088, "CH3CHO(g)": 0.075, "CO(g)": 0.0076, "Br2(g)": 0.0075}, "left_after_its_purge": {"C2*": 5.8, "O*": 2.2, "Br*": 0.17}}], "atoms_still_piling_up_in_each_cycle": {"C": 0.011}}, "simulated_window_up_to_400_°C": {"rev-vdW-DF2": "none", "r²SCAN+rVV10": "none", "optB88-vdW": "none", "RPBE": "none", "agreement": "No functional has one.", "rev-vdW-DF2, if every adsorbate crowds every other": "none", "rev-vdW-DF2, if a metal atom can join or leave the film with one halogen, as at a kink": "none"}}